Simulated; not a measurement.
{"formula": "TiB2", "space_group": "P6/mmm", "property": "the elastic constants, and the bulk, shear and Young's moduli, in HSE06", "method": {"name": "small strains in HSE06, starting from the crystal as relaxed in HSE06", "program": "dft", "run_in": "HSE06", "as_run": ["The DFT code strained the relaxed crystal in HSE06. Its stresses are corrected for a coarse k-mesh by runs of r²SCAN. r²SCAN has next to no gap there, so that correction is rough."], "in_general": "The crystal is relaxed in HSE06, with D3 dispersion if its ground state is in HSE06+D3 or has layers, chains or molecules, and strained slightly along each independent direction, in its magnetic order. Each cell's atoms are relaxed on a coarse k-mesh, and r²SCAN's change of stress on a fine one corrects for that, except in magnetic, correlated or nearly gapless insulators. The moduli are Hill's means at 0 K. The DFT code relaxes the crystal and each strained cell's atoms, and gives the stresses. Our own scripts combine them and fit the constants."}, "caution": "Some of these results are doubtful; see the notes after them.", "values": {"bulk_modulus_in_HSE06_in_GPa": 274, "shear_modulus_in_HSE06_in_GPa": 280, "Young's_modulus_in_HSE06_in_GPa": 626}, "structure": {"cell": {"a": 3.014, "c": 3.202}, "sites": [["Ti", "1a", 0, 0, 0], ["B", "2d", "1/3", "2/3", 0.5]], "relaxed_in": "HSE06", "starting_structure": "a measured one from the Crystallography Open Database"}, "notes_on_the_results": {"notes": ["The DFT code strained the relaxed crystal in HSE06. Its stresses are corrected for a coarse k-mesh by runs of r²SCAN. r²SCAN has next to no gap there, so that correction is rough.", "Elastic constants in GPa (atoms relaxed under strains of about 2%, x along a and y in the plane of a and b): C₁₁ = 707, C₁₂ = 71.4, C₁₃ = 109, C₃₃ = 494, C₄₄ = 279.", "A polycrystal, by Hill's mean: bulk modulus 274 GPa, shear modulus 280 GPa, Young's modulus 626 GPa, Poisson's ratio 0.12.", "With 1,331 k-points on the coarse mesh in place of 1,000, the bulk and shear moduli are 274 and 280 GPa, and single strains' stiffnesses move by up to 1%.", "Held at the hybrid's lattice and not its own, and with its atoms relaxed, r²SCAN gives a bulk modulus of 275 GPa and a shear modulus of 276 GPa."], "on_the_method": {"caveats": ["With 1,331 k-points on the coarse mesh in place of 1,000, the bulk and shear moduli are 274 and 280 GPa, and single strains' stiffnesses move by up to 1%."]}}, "run_times": {"this_calculation": ["r²SCAN relaxation in a fixed cell for the elastic constants, 5 runs (3 atoms, 13,248 k-points): from 2 s (1 step) to 33 s (3 steps) on 16 vCPUs (AMD EPYC), summing to 65 s.", "HSE06 relaxation in a fixed cell for the elastic constants, 4 runs (3 atoms, 10×10×10 k-mesh): from 15 s (1 step) to 91 s (3 steps) on 16 vCPUs (AMD EPYC), summing to 3.5 min.", "r²SCAN single point for the elastic constants, 10 runs (3 atoms): from 1 s (10×10×10 k-mesh) to 6 s (13,248 k-points) on 4 vCPUs, summing to 26 s.", "r²SCAN single point for the elastic constants, 2 runs (3 atoms, 13,248 k-points): 9 to 16 s each on 16 vCPUs (AMD EPYC).", "HSE06 single point for the elastic constants, 4 runs (3 atoms, 11×11×11 k-mesh): 17 to 47 s each on 16 vCPUs, summing to 2.2 min.", "Together these used 2.0 vCPU-hours."]}}